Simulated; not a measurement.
{"formula": "RuB2", "space_group": "Pmmn", "property": "shifts of the vibrations at Γ with pressure", "method": {"name": "harmonic modes at Γ, from force constants by perturbation theory in r²SCAN, in cells with 2% less and more volume, with the shape and atoms relaxed", "program": "The DFT code, with our own scripts for the modes and their slopes", "known_error": "In our only test on a metal, Sb, the slope was nearly twice the measured one, while in 14 insulators without moments, half of 62 measured slopes, all under 10 cm⁻¹ per GPa, were met within 0.4."}, "notes": ["A Grüneisen parameter is −d ln ν/d ln V, and a slope is that times the frequency over the bulk modulus, both at zero pressure and 0 K.", "In our tests, two codes' Grüneisen parameters differed by up to 0.15 for lines above 170 cm⁻¹, and mostly by up to 0.4 for those from 90 to 150, and none under 90 was compared. For a line near 90 cm⁻¹ that pressure softens fast, they were −5.9 and −4.4.", "The k-points can move a metal's low modes far: in our tests a denser mesh raised one by half in one metal, and made a large imaginary one real in another."], "caution": "Some of these results are doubtful; see the notes after them.", "structure": {"origin_choice": 2, "cell": {"a": 2.867, "b": 4.644, "c": 4.038}, "sites": [["Ru", "2a", 0.25, 0.25, 0.1532], ["B", "4e", 0.25, 0.054, 0.6374]], "relaxed_in": "r²SCAN", "starting_structure": "a measured one from the Crystallography Open Database"}, "values": {"highest_mode_slope_cm-1_per_GPa": 4.0, "highest_mode_gruneisen_parameter": 1.41, "least_gruneisen_parameter_of_modes_from_50_cm-1": 0.99, "modes": [{"frequency_cm-1": 139, "symmetry": "B2g", "allowed_in": "Raman", "gruneisen_parameter": 1.4, "slope_cm-1_per_GPa": 0.7, "kinetic_energy_and_motion": "Ru 100%"}, {"frequency_cm-1": 281, "symmetry": "Ag", "allowed_in": "Raman", "gruneisen_parameter": 1.15, "slope_cm-1_per_GPa": 1.1, "kinetic_energy_and_motion": "Ru 98%"}, {"frequency_cm-1": 459, "symmetry": "Au", "allowed_in": "neither Raman nor infrared", "gruneisen_parameter": 0.99, "slope_cm-1_per_GPa": 1.6, "kinetic_energy_and_motion": "B 100%"}, {"frequency_cm-1": 554, "symmetry": "B3g", "allowed_in": "Raman", "gruneisen_parameter": 1.29, "slope_cm-1_per_GPa": 2.4, "kinetic_energy_and_motion": "B 98%"}, {"frequency_cm-1": 627, "symmetry": "B1g", "allowed_in": "Raman", "gruneisen_parameter": 1.67, "slope_cm-1_per_GPa": 3.6, "kinetic_energy_and_motion": "B 100%; stretches B–B"}, {"frequency_cm-1": 655, "symmetry": "B2g", "allowed_in": "Raman", "gruneisen_parameter": 1.64, "slope_cm-1_per_GPa": 3.7, "kinetic_energy_and_motion": "B 100%; stretches B–B"}, {"frequency_cm-1": 669, "symmetry": "Ag", "allowed_in": "Raman", "gruneisen_parameter": 2.05, "slope_cm-1_per_GPa": 4.7, "kinetic_energy_and_motion": "B 98%; stretches B–B"}, {"frequency_cm-1": 698, "symmetry": "B3g", "allowed_in": "Raman", "gruneisen_parameter": 1.25, "slope_cm-1_per_GPa": 3.0, "kinetic_energy_and_motion": "B 100%; stretches B–B"}, {"frequency_cm-1": 702, "symmetry": "Ag", "allowed_in": "Raman", "gruneisen_parameter": 1.5, "slope_cm-1_per_GPa": 3.6, "kinetic_energy_and_motion": "B 100%; stretches B–B"}, {"frequency_cm-1": 832, "symmetry": "B1u", "allowed_in": "infrared", "gruneisen_parameter": 1.41, "slope_cm-1_per_GPa": 4.0, "kinetic_energy_and_motion": "B 98%; stretches B–B"}], "other_modes_as_cm-1_and_gruneisen_parameter": [[206, 1.68], [424, 1.39], [432, 1.51], [572, 1.54], [653, 1.34]], "bulk_modulus_GPa": 293, "percent_change_of_axes_for_1_percent_of_volume": {"a": 0.43, "b": 0.31, "c": 0.26}}, "measured": ["Measured: bulk modulus 281 GPa (X-ray diffraction under pressure)."], "ground_state": {"method": "r²SCAN", "program": "dft", "energy_above_hull_meV_per_atom": 0, "magnetic_order": "none"}, "notes_on_the_results": {"notes": ["If it's really a metal, free electrons largely hide the infrared lines.", "A separate calculation of its harmonic spectrum, by frozen waves, found no imaginary mode at its own wavevectors.", "The remaining notes are on the crystal's structure and ground state.", "Learned potentials relaxed some other structures of this formula and put them higher, and DFT didn't calculate them, so one may still be lower."]}, "run_times": {"this_property": ["r²SCAN relaxation in a fixed cell, 6 runs (6 atoms, 1,584 k-points): from 6 s (3 steps) to 22 s (4 steps) on 16 vCPUs, summing to 73 s.", "r²SCAN DFPT Γ-point phonons with their ground state, 3 runs (6 atoms, 1,584 k-points): 77 s to 1.9 min each on 16 vCPUs (AMD EPYC), summing to 4.7 min.", "Together these used 94 vCPU-minutes."]}}